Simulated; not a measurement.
{"formula": "MgWO4", "space_group": "P2/c", "property": "point defect", "of": {"defect": "interstitial O"}, "method": {"name": "HSE06 supercell at one k-point, with the atoms held where r²SCAN left them after a search in PBEsol, and corrected for its size", "program": "VASP 6.6.1, with our DFT code for the band gap and the permittivities, and pydefect 0.10.1 for the correction", "known_error": "This sort of defect wasn't checked systematically, but donors' levels deeper than 0.1 eV were 0.3 eV from measured ones on average, and anion vacancies' 0.5 eV."}, "notes": ["Charges from +2 to −2 were calculated, in a supercell of 96 atoms whose images lie 11.0 Å apart. There, at one mean-value k-point, away from Γ, VASP relaxed 16 defect structures with PBEsol, and then, with r²SCAN, the best at each charge that the defect held. A relaxation stops, often at its first step in the second functional, once it is predicted to gain under 4 meV more in the first or 8 meV in the second, and that gain is counted. One that runs out of steps may have up to 50 meV left. The size correction (after Kumagai and Oba) uses a static permittivity of 10.9 to 18.2 by axis.", "Each charge's spin was chosen in PBEsol, at a k-point that splits degenerate levels, so a higher one may be the true one. Only its likeliest places were calculated, so a lower one may have been missed. Only the nearest neighbours are listed, so longer bonds may be left out.", "The remaining notes are on the crystal's structure and ground state.", "In a wide-gap oxide of Ti, V, Nb, Ta, Mo or W, the gap in r²SCAN is typically 0 to 15% below the measured edge of absorption, by our tests."], "caution": "Some of these results are doubtful; see the notes after them.", "values": {"host_band_gap_eV": 4.85, "stable_charges": [2, 1, 0, -2], "transition_levels": [{"charges": "+2/+1", "above_valence_band_eV": 0.85, "below_conduction_band_eV": 3.99}, {"charges": "+1/0", "above_valence_band_eV": 1.44, "below_conduction_band_eV": 3.41}, {"charges": "0/-2", "above_valence_band_eV": 3.46, "below_conduction_band_eV": 1.39}]}, "structure": {"cell": {"a": 4.685, "b": 5.687, "c": 4.923, "beta": 90.5}, "sites": [["Mg", "2e", 0, 0.1713, 0.25], ["W", "2f", 0.5, 0.6827, 0.25], ["O", "4g", 0.243, 0.1229, 0.5995], ["O", "4g", 0.284, 0.3926, 0.0633]], "relaxed_in": "r²SCAN", "starting_structure": "a measured one from the Crystallography Open Database"}, "ground_state": {"method": "r²SCAN", "program": "our DFT code", "energy_above_hull_meV_per_atom": 0, "magnetic_order": "none"}, "notes_on_the_results": {"notes": ["VASP then ran HSE06 on six of the defect's structures and on the perfect cell, with the atoms held. Those are the states that were stable in r²SCAN or might become so, and the hybrid hasn't tested any other charge. The valence-band top is the perfect cell's highest level, moved by r²SCAN's step from its k-point to the true top, and the gap of 4.8 eV is HSE06's by our DFT code. These values leave out spin–orbit coupling, which narrows the ground state's gap by 0.02 eV.", "As the Fermi level rises through the gap, the defect's charge goes from +2 to +1, then 0, then −2. (+2/+1) lies 0.85 eV above the valence-band top and 3.99 eV below the conduction-band bottom. (+1/0) lies 1.44 eV above the valence-band top and 3.41 eV below the conduction-band bottom. (0/−2) lies 3.46 eV above the valence-band top and 1.39 eV below the conduction-band bottom. It takes more than one electron at once (negative U), and there the charge −1 lies 0.47 eV higher.", "Counting from the valence-band top, the study from r²SCAN's energies, in the same gap, has (+2/+1) at 0.84 eV; (+1/0) at 1.47 eV; (0/−2) at 3.40 eV.", "At a charge of −2, it has 2 W at 2.00 to 2.13 Å, 2 Mg at 2.14 to 2.21 Å and 3 O at 2.16 to 2.28 Å, and one O atom has moved 0.9 Å away from it. At a charge of 0, it has 1 O at 1.48 Å, and one O atom has moved 0.8 Å away from it. At a charge of +1, with one unpaired electron and 85% of the atoms' spin on two O, it has 1 O at 1.34 Å. At a charge of +2, it has 2 O at 1.47 Å.", "At a charge of +2, HSE06 leaves a force of 1.6 eV/Å, net of any in the perfect cell, on an atom, so that state might gain up to some tenths of an eV by relaxing.", "In the study in r²SCAN, the last hole at a charge of +2 is bound hardly more deeply, if at all, than one that traps itself in the perfect crystal, which gains 0.71 eV with its self-interaction avoided. So it may belong or pass to the host, and that charge may not be stable. In such a compound of W, HSE06's gap may be too wide as well as too narrow, and the levels' depths err with it.", "The remaining notes are on the crystal's structure and ground state.", "Only estimates put some other structures of this formula higher, so one may still be lower. They rest partly on a stored DFT result in our DFT code's r²SCAN, and partly on a structure that a learned potential relaxed, and DFT didn't."]}, "run_times": {"this_property": ["Our DFT code, r²SCAN single point (12 atoms, 72 k-points): 5 s on 4 vCPUs (AMD EPYC).", "Our DFT code, HSE06 single point with band energies (12 atoms, 48 k-points, bands at 4 k-points): 36 s on 16 vCPUs (AMD EPYC).", "Our DFT code, r²SCAN single point with band energies (12 atoms, 160 k-points, bands at 4 k-points): 8 s on 4 vCPUs (AMD EPYC).", "Our DFT code, r²SCAN DFPT Γ-point phonons, permittivity and Born charges with their ground state (12 atoms, 72 k-points, further k-points of its own for the field's response): 18 s on 16 vCPUs (AMD EPYC).", "pydefect, finite-size charge corrections, 27 runs: 2 to 5 s each on 4 vCPUs (AMD EPYC), summing to 81 s.", "Its runs, timed or not, include those on the perfect crystal, and the semilocal search for the defect's structures."]}}